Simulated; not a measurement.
{"material": "amorphous Bi₅₉Nb₄₁ oxide", "family": "optical oxide films and glasses", "design": {"base": "Bi", "second": "Nb", "second_percent": 41, "third": null, "third_percent": 0, "fourth": null, "fourth_percent": 0}, "nominal_atomic_percent": {"Bi": 20.27, "Nb": 14.09, "O": 65.64}, "method": "One cell of this glass, which learned potentials quenched from the melt and DFT then relaxed. One cell's values scatter about the glass's. Springs kept the hot anions from pairing. So fast a quench leaves more disorder than a real glass has, and the composition may really crystallise or unmix. VASP then calculated the cells in r²SCAN+rVV10 at one k-point, without spin. A cell counts as relaxed if no force is over 0.15 eV/Å. A learned potential proposes how the ions follow a strain or a field, and directions in which it slides are pinned. That can leave one cell's modulus a fifth too high. The moduli are Voigt's averages, an upper bound. Neighbours are counted within 1.32 times the cation's usual distance to its three nearest anions, and their means are over the cations. The mean bond length averages each kind of bond's median. The formation energy is from the elements' crystals and molecules, whose runs had their own cutoff and k-meshes, with no correction. The electrons' responses are plain r²SCAN's. ε∞ and the Born charges are from our DFT code, by perturbation theory on a 3×3×3 mesh, and the ions' part of κ from its r²SCAN+rVV10 forces at one k-point. For the charges and the ions' part, our DFT code first relaxed each cell's atoms and volume again, in r²SCAN+rVV10. ε∞, the other values and any relaxed structure shown are of the cells as VASP had relaxed them. The spectrum is VASP's, of independent electrons on a 2×2×2 mesh, with the empty bands raised by HSE06's shift. Tauc's line is fitted where α is 30,000 to 200,000 per cm, and no gap is given where it ends well below the cells' lowest transitions. The index is at 633 nm, from our DFT code's ε∞, with that spectrum's dispersion.", "check_against_measurements": {"summary": "Against measurements on dense films and bulk glasses of oxides and oxynitrides, this method's mean error, and its root-mean-square error in a change, were: density 1% low and 5% (45 cases); Young's modulus 18% low and 21% (29 cases); index 1% high and 3% (34 cases); dielectric constant κ 3% low and 37% (76 cases); Tauc gap 13% low and 23% (31 cases, and 1 with no value). Over amorphous materials of all sorts, they were 1% high and 2% for 50 bond lengths, and 1% high and 13% for 53 coordination numbers. No formation energy or thermal conductivity was compared. Those cases had ε∞, the Born charges and the forces from VASP, so the index and κ with our DFT code's haven't been compared with measurements.", "properties": {"density": {"bar": "met", "least_change_taken_as_resolved": "12%"}, "Young's modulus": {"bar": "missed, with an error in a change of 21% (23% among films), against a bar of 11% and 64% for predicting no change", "least_change_taken_as_resolved": "26%"}, "refractive index": {"bar": "missed, with an error in a change of 4.1% among films, against a bar of 3.5% and 19% for predicting no change", "least_change_taken_as_resolved": "7%"}, "dielectric constant κ": {"bar": "missed, with an error in a change of 37% (45% among films), against a bar of 15% and 90% for predicting no change", "least_change_taken_as_resolved": "57%"}, "Tauc gap": {"bar": "missed, with an error in a change of 23%, against a bar of 9% and 39% for predicting no change", "least_change_taken_as_resolved": "26%"}, "mean bond length": {"bar": "missed, with an error in a change of 2.7% among films, against a bar of 2% and 22% for predicting no change", "least_change_taken_as_resolved": "4%"}, "mean coordination number": {"bar": "missed, with an error in a change of 13% (15% among films), against a bar of 10% and 69% for predicting no change", "least_change_taken_as_resolved": "17%"}}}, "atoms_in_the_cell": {"Bi": 20, "Nb": 14, "O": 65}, "density_g_per_cm3": 6.509, "mean_coordination": 5.471, "mean_bond_length_angstrom": 2.166, "formation_energy_ev_per_atom": -2.079, "static_dielectric_constant": 27.252, "refractive_index": 2.237, "tauc_gap_ev": 3.708, "electronic_dielectric_constant": 4.703, "hse06_gap_between_levels_at_gamma_ev": 3.653, "failures": ["It gave no elastic constants. They came out unstable, which this method's noise can cause."], "structure_from_the_learned_potential": {"cubic_cell_side_angstrom": 12.091, "positions_angstrom": {"Bi": [[1.879, 12.033, 7.494], [1.996, 4.03, 8.112], [3.326, 11.492, 1.024], [2.49, 7.857, 10.156], [5.896, 6.624, 3.183], [8.31, 4.783, 10.839], [3.218, 5.432, 5.187], [6.878, 11.108, 0.351], [4.66, 9.593, 7.024], [10.857, 10.172, 7.229], [9.879, 5.161, 6.858], [7.402, 11.817, 7.245], [5.315, 2.86, 12.046], [0.046, 10.522, 10.602], [11.763, 4.61, 4.032], [8.616, 9.486, 4.321], [10.498, 2.448, 8.937], [1.147, 1.925, 2.652], [1.55, 10.417, 4.438], [6.566, 3.014, 5.496]], "Nb": [[6.202, 7.937, 11.965], [8.122, 4.174, 2.157], [3.705, 1.139, 5.078], [6.577, 6.029, 6.884], [8.133, 0.959, 2.716], [1.464, 2.013, 10.916], [4.861, 5.687, 9.409], [4.353, 10.818, 10.111], [4.577, 2.029, 8.593], [5.571, 10.686, 3.872], [10.903, 11.507, 2.042], [10.747, 3.096, 0.683], [0.669, 7.421, 6.925], [10.306, 1.482, 5.436]], "O": [[11.422, 1.381, 1.245], [10.499, 10.136, 3.216], [5.813, 1.421, 7.32], [11.739, 2.488, 4.3], [0.443, 2.828, 9.084], [9.216, 2.476, 1.779], [0.901, 8.085, 8.688], [2.865, 10.303, 11.351], [1.712, 4.4, 4.048], [1.029, 9.951, 6.468], [4.781, 7.346, 10.377], [8.979, 10.492, 6.149], [6.714, 5.604, 8.881], [4.177, 2.906, 5.105], [11.702, 4.113, 2.012], [3.354, 9.46, 9.011], [7.362, 9.03, 0.875], [5.407, 0.522, 4.557], [1.766, 0.287, 5.324], [10.075, 2.832, 11.001], [4.885, 6.657, 7.487], [3.72, 11.464, 6.659], [7.624, 7.385, 6.435], [7.836, 4.415, 6.753], [10.001, 4.497, 8.813], [4.968, 4.647, 10.919], [3.646, 0.315, 9.319], [3.125, 1.075, 3.295], [9.116, 11.952, 1.416], [6.33, 4.72, 2.153], [3.775, 10.316, 4.226], [6.318, 9.001, 3.982], [8.859, 5.214, 3.379], [7.627, 11.331, 3.598], [4.829, 12.047, 11.716], [7.401, 6.622, 11.514], [5.396, 10.822, 1.955], [7.684, 2.69, 3.605], [10.482, 3.16, 6.438], [6.709, 1.05, 1.597], [0.361, 5.579, 7.145], [2.932, 1.846, 7.187], [5.654, 10.629, 8.622], [10.51, 10.714, 9.349], [5.849, 5.231, 5.255], [6.275, 10.638, 5.944], [11.091, 7.937, 6.339], [2.023, 7.325, 5.654], [5.138, 7.331, 1.204], [2.819, 5.89, 9.194], [8.456, 1.319, 5.975], [0.482, 0.483, 10.373], [11.42, 10.624, 0.485], [11.163, 0.321, 6.554], [9.984, 0.649, 3.745], [5.675, 2.064, 10.086], [0.498, 3.263, 11.815], [3.881, 6.428, 3.547], [7.278, 3.437, 0.023], [4.517, 3.908, 8.211], [2.859, 2.82, 9.909], [9.416, 4.738, 0.683], [2.363, 1.267, 0.325], [5.695, 9.706, 11.108], [0.578, 11.91, 2.854]]}}, "structure_relaxed_by_dft": {"cubic_cell_side_angstrom": 11.848, "positions_angstrom": {"Bi": [[1.666, 0.673, 6.785], [1.46, 4.058, 8.485], [3.35, 11.076, 1.301], [2.382, 7.773, 10.001], [5.663, 6.286, 3.084], [8.103, 4.614, 10.631], [3.248, 4.708, 5.145], [6.879, 10.992, 0.163], [4.082, 9.491, 6.707], [10.778, 10.081, 7.118], [9.778, 5.197, 6.926], [7.059, 11.463, 7.285], [5.072, 2.741, 0.319], [11.561, 9.931, 10.425], [11.56, 4.484, 3.857], [8.682, 8.885, 4.449], [10.113, 2.182, 8.753], [1.257, 1.762, 2.722], [0.883, 9.541, 4.019], [6.612, 3.063, 5.767]], "Nb": [[6.034, 7.844, 11.728], [7.815, 3.917, 2.085], [4.01, 0.951, 4.504], [6.59, 6.411, 6.799], [7.696, 0.836, 2.966], [1.477, 1.516, 10.593], [4.737, 5.523, 9.443], [4.085, 10.681, 9.964], [4.371, 2.093, 8.54], [5.743, 10.227, 3.79], [10.558, 11.252, 2.054], [10.46, 2.843, 0.649], [0.914, 7.194, 6.585], [9.954, 1.504, 5.321]], "O": [[11.128, 1.101, 1.338], [10.588, 9.794, 3.455], [5.795, 1.527, 7.375], [11.322, 2.405, 4.164], [0.363, 2.133, 8.694], [8.993, 2.297, 1.832], [0.627, 7.829, 8.319], [2.739, 9.876, 11.107], [1.719, 3.963, 3.812], [1.035, 10.443, 5.873], [4.498, 7.264, 10.397], [8.883, 10.094, 6.174], [6.439, 6.04, 8.757], [4.449, 2.805, 4.815], [11.555, 3.892, 1.825], [3.123, 9.277, 8.727], [7.42, 8.934, 0.547], [5.925, 0.605, 4.096], [2.026, 1.277, 4.729], [9.585, 2.491, 10.791], [5.315, 7.73, 7.017], [3.733, 0.233, 6.29], [8.105, 7.255, 6.208], [7.764, 4.613, 7.06], [10.28, 4.333, 8.784], [4.796, 4.6, 10.988], [3.178, 0.494, 9.211], [3.522, 1.046, 2.618], [8.702, 11.508, 1.591], [5.932, 4.189, 2.175], [3.902, 10.647, 4.045], [6.149, 8.451, 4.032], [8.375, 5.284, 3.073], [7.647, 10.72, 3.677], [4.612, 11.809, 11.541], [7.085, 6.333, 11.494], [5.548, 10.503, 1.858], [7.702, 2.67, 3.78], [10.067, 3.216, 6.229], [6.572, 1.173, 1.568], [0.725, 5.312, 6.434], [2.666, 2.7, 7.31], [5.193, 10.682, 8.362], [9.999, 10.494, 9.142], [5.763, 5.36, 5.446], [6.041, 10.39, 5.837], [11.471, 7.984, 5.471], [2.513, 7.643, 5.887], [4.995, 7.519, 1.338], [2.959, 5.965, 8.76], [8.157, 1.235, 5.964], [0.485, 11.81, 10.069], [10.864, 10.216, 0.555], [10.863, 0.429, 6.527], [9.657, 0.503, 3.736], [5.365, 2.025, 10.06], [0.283, 2.719, 11.357], [3.677, 5.892, 3.495], [7.079, 3.333, 0.085], [4.748, 3.966, 8.221], [2.708, 2.898, 9.955], [9.263, 4.524, 0.603], [2.161, 0.875, 0.327], [5.563, 9.576, 10.735], [0.639, 11.413, 2.856]]}}, "run_times": ["r²SCAN response to a field in our DFT code, 8 runs (99 atoms): 32 to 41 s each on one H100.", "r²SCAN+rVV10 relaxation in our DFT code, 4 runs (99 atoms): 105 to 491 s each on 8 vCPUs (AMD EPYC, Intel Xeon).", "r²SCAN+rVV10 force constants in our DFT code, along moves proposed by the learned potential PET-MAD-S 1.6, 4 runs (99 atoms): 253 to 476 s each on 8 vCPUs (AMD EPYC, Intel Xeon)."]}